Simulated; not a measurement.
{"step": "SiHI2* → SiHI* + I*", "face": "TiSi(210)", "about": "Part of a network of reactions for the thermal atomic layer deposition of TiSi on itself. The slab was cut from the crystal at rev-vdW-DF2's lattice (a = 6.520, b = 3.632, c = 4.994 Å), and is 8.2 Å thick, with its lowest 56% of atoms held and Si outermost. In rev-vdW-DF2 it had the lowest surface energy of 38 endings of 9 low-index faces that aren't polar, each in its smallest cell, at chemical potentials midway between those of the film's equilibria with its two neighbouring solids. In rev-vdW-DF2's tests of this slab with Cl, CO and an adatom, a finer k-mesh than the energies' moved an energy of adsorption by up to 0.005 eV (0.3%), a wider cell (where the site was the same) by 0.006 eV (0.4%), and more held layers by 0.03 eV (1.6%), where the percentages are of those energies' mean size.", "method": "Plane-wave PAW DFT in our DFT code. rev-vdW-DF2 made the structures and vibrations, from starts that learned potentials proposed, and r²SCAN+rVV10, optB88-vdW and RPBE are single points on those structures. optB88-vdW is close kin to rev-vdW-DF2, so their agreement shows little, and RPBE has no dispersion, so it binds large fragments too weakly. A star marks what is adsorbed. Each fragment is alone in its cell on a clean face, where a film that grows is crowded and rough. Energies are electronic, with no zero-point energy unless they say so. The slab is Ti32Si32, with its lowest 36 atoms held, in a cell of 0.97 nm² by 25 Å, with a dipole correction. Its k-mesh is 2×2 shifted for structures and 3×3 shifted for energies, which are extrapolated from a Gaussian smearing of 0.2 eV. Each energy had a search for lower electronic states. rev-vdW-DF2's also tested for a magnet, and the other methods have spin only where it found one. Wavenumbers are with the slab held still, so by the reduced mass the stretch of a bond to one of its atoms is too low, by up to about half where that atom is much the lighter. Reactants and products are each at their lowest found, and apart, from runs that aren't among those timed here. Atoms count as bonded within 1.22 times the sum of their covalent radii plus 0.1 Å, and hollows of different stacking aren't told apart.", "search": "The learned potential PET-MAD began 18 scans and 40 guesses with the bonds half made, and refined the lowest, which it also tried at 24 other places. Another learned potential climbed from 32 copies of the lowest tops. A second search began from a low pose of SiHI2* that DFT had relaxed, and DFT also tried pulling that apart. DFT tried 7 of the lowest paths, and a lower one may exist. Moves between sites and conformers are taken to be faster than the step. One calculator jumped between all these structures, which is the likely cause of any warning on its trajectory's energy.", "known_errors": ["Against 15 barriers of small molecules on Ru, Rh, Ir and NiAl, derived from measurements (three are those of functionals that match molecular beams, one of them RPBE), the mean absolute error was 0.41 eV (46% of the mean size) in rev-vdW-DF2, 0.50 (55%) in r²SCAN+rVV10, 0.35 (39%) in optB88-vdW and 0.16 (18%) in RPBE. On average rev-vdW-DF2 put the 7 from the gas 0.56 eV (77%) too low, the 5 splittings on the surface 0.29 eV (31%) too low and the 3 recombinations 0.28 eV (22%) too high. In rev-vdW-DF2, 29 differences between them of over 0.2 eV (0.87 on average) were 58% off, and 86% had the right sign. So rev-vdW-DF2 missed our pass mark (0.2 eV and 25%, with differences under 50% off and 85% right in sign). RPBE met it. Trends between faces are barely tested. No measured case had a halogen, a precursor or a large ligand, or was on Mo or a silicide.", "A random 162 steps were searched again on PET-MAD alone, about three times as hard and from another seed. In rev-vdW-DF2 its top was over 0.1 eV lower (about 14% of a typical barrier) in 24, and that much higher in 11. Only 10 of the lower ones were converged saddles that lead to the products, and those were at most 0.5 eV lower.", "As a test of the program alone, VASP made r²SCAN+rVV10 single points on the same structures for 1099 steps of smaller fragments without spin. Its barriers differed from our DFT code's by a mean 0.004 eV (0.6% of their mean size), and by at most 0.03."], "outcome": "On the lowest proposed path DFT found no saddle, and its start relaxed straight to the products. The top is no stationary point: DFT relaxed it with its reacting coordinates held where PET-MAD's path was highest, and with springs on any other bond within the adsorbate that was about to part.", "top_above_the_reactants_eV": {"rev-vdW-DF2": 0.04, "r²SCAN+rVV10": 0.03, "optB88-vdW": 0.06, "RPBE": 0.07, "range": "0.04 eV, of values near zero (0.03 eV without RPBE)"}, "reaction_energy_eV": {"rev-vdW-DF2": -0.09, "r²SCAN+rVV10": -0.1, "optB88-vdW": 0.0, "RPBE": 0.01, "range": "0.11 eV, of values near zero (0.10 eV without RPBE)", "signs": "too near zero to tell"}, "rates": {"about": "By transition-state theory, at kT/h over the highest in free energy of the top and the two sides, with no tunnelling, diffusion or count of equivalent paths. Where two fragments meet, a constant is per site, and is to be multiplied by both coverages. The adsorbate's atoms vibrate harmonically on a rigid slab, with imaginary modes and those under 50 cm⁻¹ raised to that, which understates the entropy of what is loosely bound.", "°C": [200, 300, 400], "forward": {"rev-vdW-DF2_zero_point_change_to_the_top_eV": -0.02, "rev-vdW-DF2_prefactor_over_the_top_at_300_°C_per_s": "1.7e+12", "log10_rate_constant_per_s": {"rev-vdW-DF2": [12.0, 12.1, 12.1], "r²SCAN+rVV10": [12.1, 12.1, 12.2], "optB88-vdW": [11.8, 11.8, 11.9], "RPBE": [11.7, 11.8, 11.9], "range": [0.4, 0.3, 0.3], "range_without_RPBE": [0.3, 0.3, 0.3]}}, "backward": {"rev-vdW-DF2_zero_point_change_to_the_top_eV": -0.02, "rev-vdW-DF2_prefactor_over_the_top_at_300_°C_per_s": "1.8e+12", "log10_rate_constant_per_s": {"rev-vdW-DF2": [11.2, 11.4, 11.5], "r²SCAN+rVV10": [11.1, 11.3, 11.5], "optB88-vdW": [11.9, 12.0, 12.0], "RPBE": [11.8, 11.9, 12.0], "range": [0.8, 0.7, 0.5], "range_without_RPBE": [0.8, 0.7, 0.5]}}}, "in_rev-vdW-DF2": {"apart": {"SiHI2*": "I to 1 Ti (×2); Si to 1 Si and 1 Ti; H to 1 Ti", "I*": "I to 2 Ti", "SiHI*": "Si to 2 Si and 2 Ti; H to 1 Ti; I to 1 Ti"}, "along_the_path": {"top": {"eV_against_the_top_on_the_structures_mesh": 0.0, "parting_I1–Si2_Å": 4.11, "bonded": "I to 1 Ti (×2); Si to 2 Si and 2 Ti; H to 1 Ti"}, "after": {"eV_against_the_top_on_the_structures_mesh": 0.0, "parting_I1–Si2_Å": 4.01, "bonded": "I to 1 Ti (×2); Si to 2 Si and 2 Ti; H to 1 Ti"}}, "at_the_top": {"bonds_to_the_slab_Å": {"I1–Ti(s)": [2.66], "Si2–Ti(s)": [2.44, 2.84], "Si2–Si(s)": [2.68, 2.91], "H3–Ti(s)": [2.09], "I4–Ti(s)": [2.88]}, "own_bonds_Å": {"Si2–H3": 1.59, "Si2–I4": 2.71}, "bader_charge_e": -0.96, "bader_charges_e": {"I1": -0.47, "Si2": 0.55, "H3": -0.64, "I4": -0.41}, "work_function_eV": {"clean": 4.59, "with_it": 5.01}, "d_band_centre_of_the_bonded_atoms_when_clean_eV": 1.02, "largest_move_of_a_slab_atom_Å": 0.25, "wavenumbers_cm-1": "23 32 35 56 87 121 154 185 284 510 748 1646", "structure_Å": "I1 0.00 0.00 2.49; Si2 -3.03 -2.51 1.32; H3 -4.43 -1.80 1.59; I4 -3.48 -4.93 2.45; Ti(s) 0.05 0.06 -0.17; Si(s) -4.25 -3.60 -0.81; Ti(s) -1.93 -2.38 -0.85; Ti(s) -4.87 -1.08 -0.32; Si(s) -2.61 0.02 -0.06; Ti(s) -2.62 -5.47 -0.24"}}, "notes": ["Another path has a saddle in rev-vdW-DF2, at +0.07 eV from this top."], "run_times": ["a search for a fragment's poses with the learned potential PET-MAD (68 atoms): 264 s on 16 vCPUs (AMD EPYC).", "a search for a step's saddles with the learned potential PET-MAD, 2 runs (68 atoms): 323 to 391 s each on 16 vCPUs (AMD EPYC).", "rev-vdW-DF2 search for a saddle and its ends in our DFT code, with the learned potential PET-MAD choosing the steps, 4 runs (68 atoms): 191 to 1,228 s each on 16 vCPUs (AMD EPYC, Intel Xeon).", "rev-vdW-DF2 relaxation of a slab in our DFT code (64 atoms): 52 s on 16 vCPUs (Intel Xeon).", "rev-vdW-DF2 single point on a slab in our DFT code, with a search for lower electronic states, 3 runs (64 to 68 atoms): 60 to 565 s each on 16 vCPUs (AMD EPYC, Intel Xeon).", "r²SCAN+rVV10 single point on a slab in our DFT code, with a search for lower electronic states, 2 runs (64 to 68 atoms): 157 to 346 s each on 16 vCPUs (AMD EPYC, Intel Xeon).", "optB88-vdW single point on a slab in our DFT code, with a search for lower electronic states, 2 runs (64 to 68 atoms): 34 to 72 s each on 16 vCPUs (AMD EPYC, Intel Xeon).", "RPBE single point on a slab in our DFT code, with a search for lower electronic states, 2 runs (64 to 68 atoms): 32 to 57 s each on 16 vCPUs (Intel Xeon).", "searches for saddles and their ends with a learned potential, and not DFT (68 atoms): 17 s on one shared H100.", "rev-vdW-DF2 force constants of an adsorbate by finite differences in our DFT code (68 atoms): 165 s on 16 vCPUs (AMD EPYC)."]}